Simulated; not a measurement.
{"formula": "Gd", "space_group": "P6_3/mmc", "property": "relaxed structure and ground state", "method": {"name": "r²SCAN", "program": "VASP 6.6.1", "in_general": "The crystal is relaxed with density functional theory in VASP, a plane-wave PAW code, using r²SCAN, a meta-GGA functional, with spin. DFT starts from a learned potential's guess (PET-MAD or PET-OMat) where that lies near the starting structure, and from the starting structure too where the guess goes far. A few collinear magnetic orders are tried wherever a moment survives, and the relaxation keeps the starting symmetry unless such an order lowers it. All this is at 0 K, for perfectly ordered crystals, without zero-point energy, spin–orbit coupling, a Hubbard U or long-range dispersion forces. VASP gives the energies, forces and stresses, and our own optimiser moves the atoms and the cell, with the stress corrected for the finite cutoff."}, "values": {"volume_Å3_per_atom": 33.95, "density_g_per_cm3": 7.69, "formation_energy_eV_per_atom": 0.0, "cohesive_energy_eV_per_atom": 4.02, "band_gap_eV": 0.0, "magnetic_order": "ferromagnetic", "net_spin_moment_μB_per_formula_unit": 7.93, "largest_atomic_spin_moment_μB": 7.58}, "structure": {"cell": {"a": 3.641, "c": 5.915}, "sites": [["Gd", "2c", "1/3", "2/3", 0.25]], "relaxed_in": "r²SCAN", "starting_structure": "a measured one from the Crystallography Open Database", "before_relaxation": {"space_group": "P6_3/mmc", "cell": {"a": 3.636, "c": 5.783}, "sites": [["Gd", "2c", "1/3", "2/3", 0.25]]}}, "measured": ["Measured at an unlisted temperature: a = 3.636 Å and c = 5.783 Å (Spedding et al., Acta Crystallographica, 1956; COD 9010991). The relaxed volume is 2.6% larger."], "notes_on_the_results": {"notes": ["Relaxed Gd: space group P6_3/mmc, 2 atoms in the primitive cell, 33.95 Å³ per atom, 7.69 g/cm³", "Neighbours: Gd has 12 Gd (6 at 3.63 and 6 at 3.64 Å) [anticuboctahedron].", "Formation energy: 0.000 eV per atom, from ferromagnetic hcp Gd (space group P6_3/mmc).", "Magnetism: ferromagnetic, with a net moment of 7.93 μB per formula unit (μ₀M = 2.721 T). The moments within atomic spheres, whose radii are about 0.4 of each atom's shortest bond and so grow with it, are Gd 7.58 μB.", "This is the lowest state found from seven collinear starts. On the structure relaxed from parallel spins, rougher runs with fewer k-points give the states these energies in meV per Gd, by the share of Gd–Gd pairs that are opposed: parallel, 0; half at 3.63 Å, none at 3.64 Å and half at 5.14 Å, +8.8; 1/3 at 3.63 Å, 2/3 at 3.64 Å and 2/3 at 5.14 Å, +59; all at 3.63 Å, none at 3.64 Å and all at 5.14 Å, +61. With each relaxed and with the full k-points, the best other state lies 4.9 meV per Gd higher. The list leaves out further states, from +73 up.", "Band gap (r²SCAN): none, so it is a metal. The density of states at the Fermi level, averaged over about 0.1 eV, is 0.56 per eV per atom. Its spin polarisation is 21%, in favour of the majority spin."]}, "run_times": {"this_calculation": ["VASP, r²SCAN single point, 10 runs (spin-polarised, light settings): from 68 s (2 atoms, 100 k-points) to 10 min (4 atoms, 378 k-points) on 4 vCPUs, summing to 42 min.", "VASP, r²SCAN single point, 2 runs (spin-polarised, light settings): 11 min (8 atoms, 252 k-points) and 11 min (4 atoms, 576 k-points) on 16 vCPUs.", "The learned potential PET-OMat, finite-difference Hessian to precondition DFT's relaxation, 4 runs: from 9 s to 10 s (both of those: 2 atoms) on 4 vCPUs, summing to 37 s.", "VASP, r²SCAN relaxation, 5 runs (spin-polarised): from 5.9 min (2 atoms, 2,025 k-points, 3 steps) to 28 min (4 atoms, 1,125 k-points, 4 steps) on 16 vCPUs, summing to 59 min.", "VASP, r²SCAN single point with band energies (2 atoms, 2,250 k-points, bands at 155 k-points, spin-polarised): 2.4 min on 16 vCPUs (Intel Xeon).", "Together these used 25 vCPU-hours."]}}